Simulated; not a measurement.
{"formula": "TiW4", "space_group": "C2/m", "property": "electric field gradients and quadrupole couplings", "method": {"name": "r²SCAN", "program": "dft", "known_error": "In our tests on 74 crystals, none a known magnet or with a U, 83 quadrupole couplings lay typically 10% from the measured ones, but small ones can be far off, and in four salts with nearly degenerate d orbitals Fe's Mössbauer splittings were mostly 1.6 to 3 times too large."}, "notes": ["The gradients are for atoms at rest. Vzz is the tensor's principal value of largest size. A coupling is the size of eQVzz/h, for the isotope's tabulated quadrupole moment Q (Stone, IAEA, INDC(NDS)-0833, 2021). A site's number counts its element's sites in the structure's order.", "Spin–orbit coupling is left out, which can move the gradients at and beside W. In our tests it moved some heavy elements' by next to nothing, and Bi's in Bi₂Se₃ by over half.", "We haven't compared a gradient at W1 and W2 with measurement, so the known error doesn't cover it.", "The gradients are those of the magnetic state, whose order, uneven filling of the orbitals or slight distortion can give a site a gradient or an asymmetry that the structure's symmetry forbids. Where it makes a site's atoms differ, the largest is given. An NQR line leaves out the hyperfine field of that order, which would split it."], "caution": "Some of these results are doubtful; see the notes after them.", "values": {"sites": {"Ti": {"Vzz_1e21_V_per_m2": 1.98, "asymmetry": 0.19, "Vzz_axis": "towards a neighbouring Ti", "isotope": "49Ti", "quadrupole_coupling_size_MHz": 11.8, "highest_NQR_line_MHz": 2.52}, "W1": {"Vzz_1e21_V_per_m2": 5.03, "asymmetry": 0.76}, "W2": {"Vzz_1e21_V_per_m2": -7.0, "asymmetry": 0.03}}}, "structure": {"cell": {"a": 12.998, "b": 4.473, "c": 2.756, "beta": 98.16}, "sites": [["Ti", "2a", 0, 0, 0], ["W", "4i", 0.1994, 0, 0.7912], ["W", "4i", 0.3992, 0, 0.591]], "relaxed_in": "r²SCAN", "starting_structure": "a calculated one from the Alexandria database"}, "ground_state": {"method": "r²SCAN", "program": "dft", "energy_above_hull_meV_per_atom": 28, "magnetic_order": "antiferromagnetic", "kind_of_order_is_decided_in_this_method": false}, "notes_on_the_results": {"notes": ["At W1 and W2, a coarser mesh of k-points may change the gradient by up to a quarter, or by 0.04 × 10²¹ V/m² where it is small.", "The remaining notes are on the crystal's structure and ground state.", "The crystal lies 28 meV per atom above another structure of this formula, one from our own calculations in space group R-3m.", "The magnetic order is undecided, since the lowest states are too close to rank with confidence. DFT often gives a metal weak moments that the real one lacks, so this one's may not be real."]}, "run_times": {"this_property": ["r²SCAN single point with electric field gradients, 2 runs (10 atoms, spin-polarised): 90 s (1,296 k-points) and 3.4 min (2,880 k-points) on 16 vCPUs (AMD EPYC)."]}}